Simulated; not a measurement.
{"formula": "La2Pd2O5", "space_group": "P4_2/m", "property": "point defect", "of": {"defect": "interstitial Pd"}, "method": {"name": "HSE06 supercell at one k-point, with the atoms held where r²SCAN left them after a search in PBEsol, and corrected for its size", "program": "VASP 6.6.1, with our DFT code for the band gap and the permittivities, and pydefect 0.10.1 for the correction", "known_error": "This sort of defect wasn't checked systematically, but donors' levels deeper than 0.1 eV were 0.3 eV from measured ones on average, and anion vacancies' 0.5 eV."}, "notes": ["Charges from +4 to 0 were calculated, in a supercell of 72 atoms whose images lie 11.0 Å apart. There, at one mean-value k-point, away from Γ, VASP relaxed twelve defect structures with PBEsol, and then, with r²SCAN, the best at each charge that the defect held. A relaxation stops, often at its first step in the second functional, once it is predicted to gain under 4 meV more in the first or 8 meV in the second, and that gain is counted. One that runs out of steps may have up to 50 meV left. The size correction (after Kumagai and Oba) uses a static permittivity of 17.4 to 18.0 by axis.", "VASP then ran HSE06 on four of the defect's structures and on the perfect cell, with the atoms held. Those are the states that were stable in r²SCAN or might become so, with any other spin that lay lowest in PBEsol but that neither of the two could hold, and the hybrid hasn't tested any other charge. The valence-band top is the perfect cell's highest level, moved by r²SCAN's step from its k-point to the true top, and the gap of 2.9 eV is HSE06's by our DFT code.", "Each charge's spin was chosen at a k-point that splits degenerate levels, and in PBEsol unless another came close there, so a higher one may be the true one. Only its likeliest places were calculated, so a lower one may have been missed. Only the nearest neighbours are listed, so longer bonds may be left out.", "In such a compound of Pd, HSE06's gap may be too wide as well as too narrow, and the levels' depths err with it.", "The remaining notes are on the crystal's structure and ground state.", "In our tests on compounds of Rh, Ir, Pd, Pt or Au with oxygen or a halogen, the gap in r²SCAN was typically 30 to 50% narrower than HSE06's, which may itself be too wide."], "caution": "Some of these results are doubtful; see the notes after them.", "structure": {"cell": {"a": 6.711, "c": 5.625}, "sites": [["La", "4j", 0.1078, 0.2632, 0], ["Pd", "4j", 0.4052, 0.6898, 0], ["O", "2e", 0, 0, 0.25], ["O", "8k", 0.2018, 0.5944, 0.2423]], "relaxed_in": "r²SCAN", "starting_structure": "a measured one from the Crystallography Open Database"}, "values": {"host_band_gap_eV": 2.87, "stable_charges": [3, 2, 1, 0], "further_charges_may_be_stable": true, "transition_levels": [{"charges": "+3/+2", "above_valence_band_eV": 0.13, "below_conduction_band_eV": 2.75}, {"charges": "+2/+1", "above_valence_band_eV": 0.8, "below_conduction_band_eV": 2.07}, {"charges": "+1/0", "above_valence_band_eV": 2.14, "below_conduction_band_eV": 0.73}]}, "ground_state": {"method": "r²SCAN", "program": "our DFT code", "energy_above_hull_meV_per_atom": 0, "magnetic_order": "none"}, "notes_on_the_results": {"notes": ["As the Fermi level rises through the gap, the defect's charge goes from +3 to +2, then +1, then 0. (+3/+2) lies 0.13 eV above the valence-band top and 2.75 eV below the conduction-band bottom. (+2/+1) lies 0.80 eV above the valence-band top and 2.07 eV below the conduction-band bottom. (+1/0) lies 2.14 eV above the valence-band top and 0.73 eV below the conduction-band bottom. No negative state was found to be stable in the gap.", "Counting from the valence-band top, the study from r²SCAN's energies, in the same gap, has (+3/+2) at 0.55 eV; (+2/+1) at 1.17 eV; (+1/0) at 1.75 eV. Not all of that study's levels are settled.", "At a charge of +2, with two unpaired electrons and 49% of the atoms' spin on one Pd, it has 4 O at 2.13 Å and 2 Pd at 2.49 Å. At a charge of +1, with one unpaired electron and 66% of the atoms' spin on one Pd, it has 4 O at 2.14 Å and 2 Pd at 2.52 Å. At a charge of +3, with one unpaired electron and 79% of the atoms' spin on five Pd, it has 4 O at 2.07 Å and 2 Pd at 2.51 Å. At a charge of 0, it has 4 O at 2.19 Å and 2 Pd at 2.53 Å.", "At a charge of +3, HSE06 leaves a force of 0.9 eV/Å, net of any in the perfect cell, on an atom, so that state might gain up to some tenths of an eV by relaxing.", "Where Pd has a partly filled d or f shell, its levels are less sure, since its structures and spins come from semilocal functionals, and a hybrid too can misplace such a shell. This method has missed carriers that trap themselves on low-spin Co in its oxides, so it may miss one on Pd here, and a level near a band edge may in truth be deeper. No run was made at a negative charge, since the search stops where PBEsol shows no level of the defect's own for more electrons, so such a state isn't ruled out. That near the valence-band top, and at so high a charge, (+3/+2) may not lie in the gap at all, given the error of the correction for the cell's size."]}, "run_times": {"this_property": ["Our DFT code, r²SCAN single point (18 atoms, 36 k-points): 9 s on 4 vCPUs (AMD EPYC).", "Our DFT code, HSE06 single point with band energies (18 atoms, 54 k-points, bands at 2 k-points): 1.9 min on 16 vCPUs (AMD EPYC).", "Our DFT code, r²SCAN single point with band energies (18 atoms, 90 k-points, bands at 4 k-points): 11 s on 4 vCPUs (AMD EPYC).", "Our DFT code, r²SCAN DFPT Γ-point phonons, permittivity and Born charges with their ground state (18 atoms, 54 k-points, further k-points of its own for the field's response): 55 s on 16 vCPUs (AMD EPYC).", "pydefect, finite-size charge corrections, 17 runs: 2 to 4 s each on 4 vCPUs, summing to 41 s.", "Its runs, timed or not, include those on the perfect crystal, and the semilocal search for the defect's structures."]}}